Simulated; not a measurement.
{"formula": "K2TiPo3", "space_group": "C2/c", "property": "relaxed structure and formation energy", "method": {"name": "r²SCAN+rVV10", "program": "our DFT code", "known_error": "On compounds with a large volume per atom in our tests, it missed measured formation enthalpies by 0.06 eV per atom and volumes by 1.7% on average."}, "notes": ["A learned potential took the relaxation's first steps, and DFT finished it. No distortion of lower symmetry was looked for, except any that an order of spins or orbitals brings, so the crystal may be unstable against one.", "The values with spin–orbit coupling rest on a further run, with no atom moved. All the others leave it out. In our tests on six compounds, our DFT code and VASP differed by 0.01 eV per atom on average in the coupling's effect on the formation energy.", "The hull is built from a list of measured and predicted phases of these elements, in the same method. Most of those were relaxed by a learned potential and then loosely by DFT, which in a few left the potential's cell as it was.", "In our tests the cohesive energies of 22 transition metals missed by 0.4 eV per atom on average, and a compound carries its elements' errors in proportion.", "Without spin–orbit coupling, which lowers free atoms of Tl, Pb, Bi and Po, the cohesive energy is too high.", "The density takes Po's mass number as 209.", "A label such as Po1 counts that element's sites, in the structure's order.", "Nearly all the compounds of Po from which the hull is built are copies of like elements' compounds, so a missing competing phase is likelier than usual.", "Polonium has no stable isotope, so this crystal is radioactive.", "Its two gaps alone don't show whether spin–orbit coupling has inverted the bands.", "Without spin–orbit coupling, the gap in r²SCAN+rVV10 of a compound of Pb, Bi or Po can be far wider than the real one, as it is in PbTe and Bi₂Te₃."], "caution": "Some of these results are doubtful; see the notes after them.", "values": {"formation_energy_eV_per_atom": -0.822, "energy_above_hull_meV_per_atom": 13, "cohesive_energy_eV_per_atom": 3.17, "band_gap_eV": 0.57, "gap_is_direct": false, "least_direct_gap_eV": 0.66, "density_g_per_cm3": 5.48, "volume_Å3_per_atom": 38.04, "magnetic_order": "none", "formation_energy_with_spin_orbit_eV_per_atom": -0.747, "band_gap_with_spin_orbit_eV": 0.5, "least_direct_gap_with_spin_orbit_eV": 0.5, "dimensions_of_bonding": 3, "is_polar": false, "nearest_neighbours_Å": {"Ti–Po": 2.64, "K–Po": 3.55}, "neighbours": {"K": "6 Po at 3.55 to 3.68 Å and 2 K at 4.13 and 4.21 Å", "Ti": "5 Po (1 at 2.64, 2 at 2.78 and 2 at 2.92 Å)", "Po1": "1 Ti at 2.64 Å and 4 K (2 at 3.61 and 2 at 3.65 Å)", "Po2": "2 Ti at 2.78 and 2.92 Å (94° apart) and 4 K at 3.55 to 3.68 Å"}, "shortest_distances_of_other_pairs_Å": {"Po–Po": 3.87}, "lowest_mixture_of_other_formulas": [{"formula": "K5Ti2Po6", "space_group": "C2/c", "share_of_atoms": 0.619, "formation_energy_eV_per_atom": -0.881, "structure_is_by_analogy": true}, {"formula": "K4Ti3Po9", "space_group": "P2_1/c", "share_of_atoms": 0.381, "formation_energy_eV_per_atom": -0.758, "structure_is_by_analogy": true}], "energy_above_that_mixture_meV_per_atom": 13}, "structure": {"cell": {"a": 12.71, "b": 9.389, "c": 7.713, "beta": 97.28}, "sites": [["K", "8f", 0.1544, 0.179, 0.1791], ["Ti", "4e", 0, 0.586, 0.25], ["Po", "4e", 0, 0.867, 0.25], ["Po", "8f", 0.149, 0.4583, 0.4968]], "relaxed_in": "r²SCAN+rVV10", "before_relaxation": {"source": "a guess, made by putting other elements into another crystal's structure, with its cell estimated from like compounds, by learned potentials and a fit to DFT's volumes", "space_group": "C2/c", "cell": {"a": 13.511, "b": 9.448, "c": 7.616, "beta": 97.25}, "sites": [["K", "8f", 0.1583, 0.1701, 0.1919], ["Ti", "4e", 0, 0.5898, 0.25], ["Po", "4e", 0, 0.8691, 0.25], ["Po", "8f", 0.1429, 0.4706, 0.501]]}}, "notes_on_the_results": {"notes": ["With a gap as narrow as this crystal's, r²SCAN+rVV10 can put the wrong valley lowest, as it does in Ge.", "The formation energy is relative to bcc K, ω-Ti (lower in r²SCAN+rVV10 than its usual form) and simple cubic Po.", "Another structure of this formula, one built by analogy with a form of K₂ZrTe₃, in space group P2_1/c, lies 13 meV per atom below the crystal. That structure has a formation energy of −0.834 eV per atom and 35.9 Å³ per atom, and is listed with 24 atoms in its primitive cell. On its own mesh of k-points, that structure's gap is 0.5 eV in r²SCAN+rVV10 (a full calculation, which looks between those k-points, may find it up to 1 eV narrower, or closed).", "The relaxed crystal is itself among the listed phases, one built by analogy with a form of K₂TiS₃.", "No moments survive from a start with parallel spins.", "The band gap is indirect, from Γ to the zone-boundary point k = (1, 0, 0). The least direct gap lies at Γ. Here k is in the reciprocal axes of the conventional cell."]}, "run_times": {"relaxation_and_ground_state": ["The learned potential PET-MAD, first guess at the structure, which DFT may not use (12 atoms): 8 s on 4 vCPUs (AMD EPYC).", "Our DFT code, r²SCAN+rVV10 single point, 2 runs (12 atoms): 56 s (30 k-points) and 4.0 min (24 k-points, spin-polarised) on 4 vCPUs (Intel Xeon).", "Our DFT code, r²SCAN+rVV10 single point (12 atoms, 96 k-points): 37 s on 16 vCPUs (Intel Xeon).", "Our DFT code, r²SCAN+rVV10 relaxation, 2 runs (12 atoms): 17 s (80 k-points, 2 steps) and 9.4 min (48 k-points, 30 steps) on 16 vCPUs.", "Our DFT code, r²SCAN+rVV10 single point with band energies, 2 runs (12 atoms, 50 k-points): 26 s (bands at 10 k-points) and 49 s (bands at 102 k-points) on 16 vCPUs (Intel Xeon).", "Our DFT code, r²SCAN+rVV10+SOC single point with band energies, 2 runs (12 atoms, 30 k-points): 57 s (bands at 10 k-points) and 19 min (with a search for the band edges over many further k-points) on 16 vCPUs.", "Together these used 8.7 vCPU-hours."]}}